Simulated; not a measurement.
{"material": "amorphous Si₃₅N₃₃H₂₁C₁₁ at 2.278 g/cm³", "nominal_atomic_percent": {"C": 11.0, "H": 21.0, "N": 33.0, "Si": 35.0}, "how_its_cells_were_made": "Learned potentials (NEPs) cooled 6 melts of about 118 atoms (starting temperature 3700 to 4000 K) at 8 to 8.8 K/ps, at the stated density. Of several coolings of each, the amorphous one of lowest energy was annealed by the learned potential PET-MAD. The amorphous ones were 2 from NEP89 and 4 from the NEP fitted to PBEsol. VASP, in r²SCAN+rVV10 without spin, then relaxed each glass's atoms at 0 K. Springs hindered gas molecules from forming while it was hot. The density is an input. So fast a quench leaves far more dangling bonds than a real film has, and the composition may really crystallise or unmix.", "cell": "Number 2 of 6. One cell's values scatter about the glass's.", "atoms_in_the_cell": {"C": 13, "H": 25, "N": 39, "Si": 42}, "structure": {"method": "A learned potential's quench, last relaxed in r²SCAN+rVV10 by our DFT code.", "cubic_cell_side_angstrom": 11.161, "positions_angstrom": {"C": [[7.23, 3.98, 10.59], [0.25, 0.15, 7.21], [6.82, 1.05, 4.13], [2.09, 6.36, 8.2], [1.93, 6.77, 9.66], [2.16, 4.22, 2.59], [7.7, 5.22, 10.75], [0.27, 1.49, 7.13], [3.93, 4.73, 6.56], [4.13, 10.31, 3.43], [4.46, 9.33, 9.12], [0.54, 10.31, 10.07], [6.29, 9.63, 6.68]], "H": [[2.76, 6.39, 10.27], [4.09, 9.53, 8.12], [4.11, 6.03, 3.56], [0.48, 6.14, 4.7], [8.58, 5.4, 0.19], [3.03, 6.83, 7.86], [10.24, 2.62, 0.19], [2.0, 7.87, 9.7], [5.79, 7.64, 0.67], [2.72, 8.5, 5.0], [3.7, 8.75, 9.65], [3.51, 6.21, 1.28], [2.56, 10.66, 6.88], [6.86, 9.03, 4.14], [7.73, 3.15, 11.08], [5.37, 8.73, 9.08], [7.62, 0.44, 4.56], [4.59, 9.34, 3.18], [1.33, 6.88, 7.61], [0.75, 10.7, 6.47], [5.72, 4.22, 2.86], [0.9, 8.09, 5.71], [8.47, 5.06, 8.23], [7.7, 3.41, 2.83], [4.02, 4.98, 5.5]], "N": [[10.34, 3.93, 2.5], [0.91, 4.16, 6.35], [9.97, 8.94, 8.16], [9.19, 8.88, 10.81], [8.8, 2.83, 7.15], [5.09, 4.2, 2.07], [5.72, 3.02, 8.19], [9.11, 1.29, 2.5], [9.44, 4.79, 5.0], [4.42, 3.1, 10.76], [6.53, 7.84, 11.16], [2.95, 3.3, 8.41], [7.7, 10.23, 1.47], [10.46, 2.34, 4.78], [9.38, 9.75, 3.82], [10.57, 3.73, 9.05], [6.43, 1.72, 1.33], [0.79, 1.6, 2.53], [7.66, 7.55, 8.74], [9.39, 0.75, 8.97], [4.9, 10.71, 0.65], [11.14, 8.47, 5.53], [8.44, 8.1, 6.03], [2.26, 2.14, 4.76], [10.42, 6.27, 7.09], [2.18, 10.89, 1.1], [6.54, 0.16, 10.06], [3.33, 0.71, 9.81], [2.99, 10.89, 6.0], [5.85, 6.96, 6.63], [5.82, 10.37, 5.91], [3.71, 1.74, 2.17], [10.1, 6.5, 9.71], [10.65, 10.34, 1.59], [1.45, 2.18, 10.55], [0.29, 7.74, 0.68], [5.47, 5.61, 9.16], [0.48, 4.87, 0.22], [1.19, 10.16, 3.7]], "Si": [[7.7, 0.76, 8.98], [10.03, 7.96, 6.72], [9.24, 7.97, 9.37], [9.0, 3.13, 5.45], [2.28, 2.49, 2.98], [6.75, 6.6, 9.91], [2.68, 9.93, 4.58], [7.5, 1.91, 2.66], [10.94, 5.35, 5.73], [8.23, 8.53, 4.35], [10.08, 2.27, 8.17], [8.66, 7.08, 2.6], [1.75, 0.36, 10.64], [3.03, 2.43, 9.89], [7.12, 7.88, 7.12], [7.91, 8.59, 0.77], [5.61, 3.87, 9.71], [3.72, 0.02, 1.81], [10.62, 10.52, 8.67], [7.1, 2.28, 7.35], [10.47, 2.27, 3.05], [10.86, 9.34, 0.18], [3.54, 1.36, 5.65], [5.21, 0.27, 4.49], [9.88, 5.29, 8.5], [11.02, 9.04, 3.9], [0.14, 3.34, 10.62], [0.92, 11.07, 2.23], [0.39, 6.45, 10.66], [0.8, 2.52, 5.67], [2.26, 4.62, 7.44], [4.25, 3.02, 7.23], [3.66, 5.2, 2.39], [0.63, 4.85, 1.97], [11.12, 7.2, 2.32], [6.67, 2.73, 5.11], [9.16, 10.72, 2.37], [5.1, 5.8, 7.47], [4.89, 2.7, 1.28], [9.28, 5.0, 3.3], [4.71, 10.87, 10.09], [6.52, 0.11, 0.68]]}}, "density": {"method": "It's an input.", "g_per_cm3": 2.28}, "pressure": {"method": "The static pressure at that density, in r²SCAN+rVV10 by our DFT code.", "known_error": "It was within 1.5 GPa of VASP's in 19 films. It depends on the quench, and isn't a prediction of a deposited film's stress.", "gpa": -2.6}, "thermal_conductivity": {"method": "Calculated by the harmonic theory of Allen and Feldman, in r²SCAN+rVV10 without spin, by our plane-wave PAW DFT code. That relaxed the cell's atoms again at its volume, to 0.003 eV/Å, and found its force constants by perturbation theory, at 500 eV and the k-point (¼, ¼, ¼). They were interpolated to 4×4×4 wavevectors, with the long-ranged forces of the Born charges. A mode's diffusivity sums its couplings to the others by the heat flux, and we gave that sum's delta function a Gaussian's standard deviation of 1.7 meV, which is four spacings of the lower half of the modes. The modes have Bose–Einstein statistics, and the structure is frozen at every temperature. Anharmonicity, the long free paths of sound waves, any electrons' heat and a film's interfaces are left out.", "known_error": "It failed its check, and can read far too low. For 17 films of silicon nitride, silicon and carbon at room temperature, it gave a median 0.7 of the measured value, and 0.4 to 1.0 for eight in ten. It told them apart no better than one constant does. Hydrogenated silicon came out at a third of the measured value, and a bulk diamond-like carbon at under a tenth. Three carbon films read 0.8 to 1.5 at room temperature, and 0.4 to 0.9 at 100 K.", "cautions": ["Some of these results are doubtful; see the notes after them."], "at_300_k_w_per_m_k": 0.862, "along_x_y_and_z_at_300_k_w_per_m_k": [0.886, 0.816, 0.883], "by_temperature_w_per_m_k": {"100 K": 0.359, "150 K": 0.547, "200 K": 0.685, "250 K": 0.786, "300 K": 0.862, "400 K": 0.962, "500 K": 1.02, "600 K": 1.06}, "notes_on_the_results": {"cautions": ["In this cell, halving or doubling the Gaussian changes the value at 100 K by 10%."]}}, "dielectric_response": {"method": "Perturbation theory in r²SCAN+rVV10 by our DFT code, on a shifted 2×2×2 mesh, with the ions' part from the harmonic modes at Γ. One soft mode can dominate that part in a cell.", "known_error": "These weren't checked against measurements, and defect levels in a quenched cell's gap can inflate them. In 16 cells the electronic constant was a median 7% above that of a method in VASP, and the static one 11%.", "electronic_dielectric_constant": 4.36, "static_dielectric_constant": 7.12, "mean_born_charges_e": {"C": -1.16, "H": -0.1, "N": -2.44, "Si": 2.68}}, "run_times": ["r²SCAN+rVV10 relaxation, perturbation theory with a field and Allen–Feldman sums in our DFT code (119 atoms): 1,001 s on 16 vCPUs (AMD EPYC)."]}